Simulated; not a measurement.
{"formula": "MgAg5Sn", "space_group": "C2/c", "property": "plasma frequency and Fermi velocity", "method": {"name": "r²SCAN", "program": "The DFT code and BoltzTraP2 26.3.1", "known_error": "In our tests on 28 metals, its plasma frequencies missed the measured ones by 13% in the median and were mostly too high, most of all in the magnets Fe and FeSn, at 1.7 and 2.6 times the measured."}, "notes": ["BoltzTraP2 interpolated the bands from 13567 irreducible k-points. The sums over the Fermi surface are at 300 K, without spin–orbit coupling. The plasma frequency is Drude's, unscreened. All electrons are taken to have one mean free path λ, which isn't calculated. Correlations that make electrons heavier are left out.", "The remaining notes are on the crystal's structure and ground state.", "r²SCAN puts grey tin, the reference for Sn, about 0.1 eV per atom too far below white tin, the metal (against the real difference in Mehl et al., arXiv:2010.07168). So a metal's formation energy can be about 0.1 eV too high for each Sn atom, as our fit to measured intermetallics also finds, with a wide scatter. That changes its energy above the hull only where elemental Sn is a competing phase."], "values": {"plasma_frequency_eV": 5.76, "rms_fermi_velocity_1e5_m_per_s": 9.29, "resistivity_times_mean_free_path_1e-16_ohm_m2": 14.6, "lowest_plasma_frequency_eV": 5.32, "highest_plasma_frequency_eV": 6.0, "resistivity_times_mean_free_path_along_best_axis_1e-16_ohm_m2": 13.5, "resistivity_times_mean_free_path_along_worst_axis_1e-16_ohm_m2": 17.2}, "structure": {"cell": {"a": 7.21, "b": 8.015, "c": 9.762, "beta": 111.25}, "sites": [["Mg", "4e", 0, 0.2463, 0.25], ["Ag", "4e", 0, 0.5903, 0.25], ["Ag", "8f", 0.1181, 0.0715, 0.6623], ["Ag", "8f", 0.1809, 0.4039, 0.5377], ["Sn", "4c", 0.25, 0.25, 0]], "relaxed_in": "r²SCAN", "starting_structure": "a calculated one from the Alexandria database"}, "ground_state": {"method": "r²SCAN", "program": "dft", "energy_above_hull_meV_per_atom": 67, "magnetic_order": "none"}, "notes_on_the_results": {"notes": ["The plasma frequency is 6.00 eV along b, 5.95 at 2° from a and 5.32 at 2° from the normal to the ab plane, with a root mean square of 5.76. On their own k-mesh, these sums have 0.28 states per eV and atom at the Fermi level.", "The resistivity times λ is 13.5 × 10⁻¹⁶ Ω m² along b, 13.6 at 5° from a and 17.2 at 5° from the normal to the ab plane, with a harmonic mean of 14.6."]}, "run_times": {"this_property": ["r²SCAN single point with band energies, 38 runs (14 atoms, 189 k-points): from 12 s (bands at 88 k-points) to 2.9 min (bands at 678 k-points) on 16 vCPUs, summing to 49 min.", "BoltzTraP2, band interpolation and Boltzmann transport, 4 runs (14 atoms, 6 bands): from 8 s (88 irreducible k-points) to 29 s (1,642 irreducible k-points) on 4 vCPUs (AMD EPYC), summing to 63 s.", "BoltzTraP2, band interpolation and Boltzmann transport, 2 runs (14 atoms, 6 bands): 57 s (4,666 irreducible k-points) and 10 min (13,567 irreducible k-points) on 32 vCPUs (AMD EPYC).", "Together these used 19 vCPU-hours."]}}